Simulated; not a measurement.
{"formula": "C12H12ClCuN5O6", "space_group": "P-1", "property": "relaxed structure and formation energy", "method": {"name": "r²SCAN+rVV10", "program": "dft", "known_error": "On molecular and organic crystals with hydrogen in our tests, none with a Hubbard U, it put 14 formation energies 0.1 eV per atom below their measured enthalpies, and made volumes 5% too small, on average. Its competing phases and elements may have used any of our builds. Put on one zero, their energies agreed within 0.13 meV per atom in nine of ten, but about one magnetic run in fifty ended in another state."}, "notes": ["The hull is built from a list of measured and predicted phases of these elements, in the same method. Most of those were relaxed by a learned potential and then loosely by DFT, which in a few left the potential's cell as it was.", "In our tests the cohesive energies of 22 transition metals missed by 0.4 eV per atom on average, and a compound carries its elements' errors in proportion.", "The formation energy leaves out zero-point energy, which matters with so much hydrogen.", "The cohesive energy is relative to free atoms, and not to free molecules.", "An organic compound can lie far above the hull and still keep, since its bonds change only over high barriers.", "The groups are judged by their atoms' distances, and leave out bonds to metals.", "A label such as C1 counts that element's sites, in the structure's order.", "The formation energy is relative to fcc Cu, graphite, O₂ molecules, N₂ molecules, H₂ molecules and Cl₂ molecules.", "Our list of phases has no other structure of this formula, so none was compared.", "r²SCAN binds monovalent Cu in oxides too weakly against divalent Cu and the metal, by about 0.1 eV for each Cu atom in our test against measurement. So it makes Cu₂O unstable against CuO and Cu, though the real one is stable.", "Without a U, the gap in r²SCAN+rVV10 of a compound with moments on an open d shell can be several times too narrow.", "r²SCAN+rVV10 can choose the wrong magnetic order, or give one to a crystal that really has none."], "structure": {"cell": {"a": 9.117, "b": 9.819, "c": 9.941, "alpha": 110.06, "beta": 109.04, "gamma": 105.08}, "sites": [["Cu", "2i", 0.2053, 0.2143, 0.1215], ["C", "2i", 0.0097, 0.4476, 0.8197], ["C", "2i", 0.0271, 0.4198, 0.1467], ["C", "2i", 0.1007, 0.7438, 0.9567], ["C", "2i", 0.1241, 0.7023, 0.2866], ["C", "2i", 0.2205, 0.7568, 0.6791], ["C", "2i", 0.2389, 0.6166, 0.6601], ["C", "2i", 0.2885, 0.714, 0.3569], ["C", "2i", 0.3128, 0.9651, 0.0979], ["C", "2i", 0.3149, 0.5754, 0.3174], ["C", "2i", 0.3656, 0.8993, 0.7589], ["C", "2i", 0.4023, 0.6225, 0.7195], ["C", "2i", 0.4754, 0.1046, 0.1874], ["O", "2i", 0.0319, 0.038, 0.3217], ["O", "2i", 0.1431, 0.2446, 0.5872], ["O", "2i", 0.2248, 0.2606, 0.9238], ["O", "2i", 0.2764, 0.2734, 0.4244], ["O", "2i", 0.2954, 0.09, 0.5271], ["O", "2i", 0.5025, 0.6755, 0.131], ["N", "2i", 0.0407, 0.8555, 0.9691], ["N", "2i", 0.1745, 0.9951, 0.058], ["N", "2i", 0.1885, 0.4311, 0.2132], ["N", "2i", 0.2725, 0.8074, 0.037], ["N", "2i", 0.4574, 0.2427, 0.2096], ["H", "2i", 0.1, 0.8084, 0.3159], ["H", "2i", 0.1396, 0.4606, 0.8764], ["H", "2i", 0.0954, 0.7574, 0.634], ["H", "2i", 0.1448, 0.1706, 0.819], ["H", "2i", 0.1307, 0.5027, 0.6024], ["H", "2i", 0.3335, 0.2957, 0.9179], ["H", "2i", 0.3963, 0.8283, 0.4416], ["H", "2i", 0.3565, 0.0118, 0.7792], ["H", "2i", 0.4414, 0.5811, 0.3735], ["H", "2i", 0.4206, 0.516, 0.7115], ["H", "2i", 0.416, 0.7121, 0.088], ["H", "2i", 0.4385, 0.2518, 0.7543], ["Cl", "2i", 0.1859, 0.1613, 0.4652]], "relaxed_in": "r²SCAN+rVV10", "before_relaxation": {"source": "a measured one from the Crystallography Open Database", "space_group": "P-1", "cell": {"a": 9.302, "b": 9.798, "c": 10.097, "alpha": 110.72, "beta": 109.62, "gamma": 102.96}, "sites": [["Cu", "2i", 0.2007, 0.2092, 0.1229], ["C", "2i", 0.0067, 0.4419, 0.8111], ["C", "2i", 0.0278, 0.4238, 0.1501], ["C", "2i", 0.097, 0.737, 0.949], ["C", "2i", 0.1228, 0.7044, 0.2858], ["C", "2i", 0.2433, 0.7874, 0.6828], ["C", "2i", 0.2576, 0.6442, 0.6566], ["C", "2i", 0.283, 0.712, 0.3408], ["C", "2i", 0.3029, 0.9516, 0.0884], ["C", "2i", 0.3095, 0.5736, 0.2998], ["C", "2i", 0.3859, 0.9244, 0.7665], ["C", "2i", 0.4146, 0.6434, 0.7144], ["C", "2i", 0.4613, 0.086, 0.1807], ["O", "2i", 0.0474, 0.0533, 0.3375], ["O", "2i", 0.1649, 0.2643, 0.5943], ["O", "2i", 0.2125, 0.2285, 0.9126], ["O", "2i", 0.2805, 0.2757, 0.4256], ["O", "2i", 0.3042, 0.0999, 0.5303], ["O", "2i", 0.4977, 0.6475, 0.0904], ["N", "2i", 0.0383, 0.8507, 0.9641], ["N", "2i", 0.1705, 0.9891, 0.0537], ["N", "2i", 0.1866, 0.4303, 0.2055], ["N", "2i", 0.2632, 0.794, 0.0245], ["N", "2i", 0.4474, 0.2275, 0.2091], ["H", "2i", 0.1018, 0.7985, 0.3141], ["H", "2i", 0.1181, 0.4499, 0.8503], ["H", "2i", 0.1373, 0.7921, 0.644], ["H", "2i", 0.149, 0.156, 0.82], ["H", "2i", 0.162, 0.5486, 0.6002], ["H", "2i", 0.309, 0.253, 0.922], ["H", "2i", 0.374, 0.8116, 0.4063], ["H", "2i", 0.3786, 0.0244, 0.7874], ["H", "2i", 0.4202, 0.5801, 0.3405], ["H", "2i", 0.4242, 0.5449, 0.6985], ["H", "2i", 0.425, 0.679, 0.053], ["H", "2i", 0.457, 0.299, 0.8104], ["Cl", "2i", 0.1992, 0.1726, 0.472]]}}, "values": {"formation_energy_eV_per_atom": -0.177, "energy_above_hull_meV_per_atom": 429, "cohesive_energy_eV_per_atom": 4.69, "band_gap_eV": 1.92, "gap_is_direct": true, "least_direct_gap_eV": 1.92, "density_g_per_cm3": 1.95, "volume_Å3_per_atom": 9.7, "magnetic_order": "antiferromagnetic", "kind_of_order_is_decided_in_this_method": true, "net_moment_μB_per_formula_unit": 0.0, "covalent_groups_of_non_metals_per_formula_unit": {"C12H8N5": 1, "ClO4": 1, "H2O": 2}, "dimensions_of_bonding": 0, "is_polar": false, "nearest_neighbours_Å": {"O–H": 0.97, "C–H": 1.08, "N–N": 1.32, "C–N": 1.33, "O–Cl": 1.44, "Cu–N": 1.94}, "neighbours": {"Cu": "4 N (2 at 1.94 and 2 at 2.08 Å) and 2 O at 2.21 and 2.67 Å", "C1, C4, C5, C6, C7 and C10": "1 H at 1.08 Å and 2 C at 1.39 Å (C–C–C 118 to 119°)", "C2 and C12": "1 N at 1.36 Å and 2 C at 1.39 to 1.45 Å", "C3 and C8": "2 N at 1.33 to 1.35 Å and 1 C at 1.45 Å", "C9 and C11": "1 H at 1.08 Å, 1 N at 1.33 Å and 1 C at 1.39 Å (N–C–C 123°)", "O1, O2 and O5": "1 Cl at 1.44 to 1.46 Å", "O3": "2 H at 0.97 and 0.99 Å (105° apart) and 1 Cu at 2.21 Å", "O4": "1 Cl at 1.45 Å and 1 Cu at 2.67 Å (Cl–O–Cu 123°)", "O6": "2 H at 0.97 and 0.98 Å (104° apart)", "N1 and N2": "1 N at 1.32 Å, 1 C at 1.33 Å (N–N–C 107°) and 1 Cu at 1.94 Å", "N3 and N5": "2 C at 1.33 to 1.36 Å (118° apart) and 1 Cu at 2.08 Å", "N4": "2 C at 1.35 Å (102° apart)", "H1, H2, H3, H5, H7, H8, H9 and H10": "1 C at 1.08 Å", "H4 and H12": "1 O at 0.97 Å, facing 1 O at 1.90 to 1.97 Å (O–H···O 154 to 173°)", "H6": "1 O at 0.99 Å, facing 1 O at 1.70 Å (O–H···O 168°)", "H11": "1 O at 0.98 Å, facing 1 N at 1.84 Å (O–H···N 171°)", "Cl": "4 O (1 at 1.44, 2 at 1.45 and 1 at 1.46 Å)"}, "shortest_distances_of_other_pairs_Å": {"Cu–C": 2.82}, "lowest_mixture_of_other_formulas": [{"formula": "C3H3O3N3", "space_group": "C2/c", "share_of_atoms": 0.324, "formation_energy_eV_per_atom": -0.711, "structure_is_from": "the Materials Project"}, {"formula": "NH4HCO3", "space_group": "Pccn", "share_of_atoms": 0.27, "formation_energy_eV_per_atom": -0.965, "structure_is_from": "the Materials Project"}, {"formula": "C", "share_of_atoms": 0.216}, {"formula": "NH4Cl", "space_group": "P-43m", "share_of_atoms": 0.162, "formation_energy_eV_per_atom": -0.706, "structure_is_from": "the Materials Project"}, {"formula": "Cu", "share_of_atoms": 0.027}], "energy_above_that_mixture_meV_per_atom": 429}, "measured": ["Measured at 120 K: a = 9.302 Å, b = 9.798 Å, c = 10.097 Å, α = 110.72°, β = 109.62° and γ = 102.96° (Crystal Structure Report Archive 986, 2003; COD 1519538). The relaxed volume is 3.9% smaller. In the measured cell, the relaxed fractional coordinates put the farthest atom 0.53 Å from its measured place."], "notes_on_the_results": {"notes": ["DFT reaches this structure both by itself and after a learned potential has taken the relaxation's first steps. No distortion of lower symmetry was looked for, except any that an order of spins or orbitals brings, so the crystal may be unstable against one.", "Through its 2 O and 4 N, Cu shares a corner with 1 Cl. Through its 4 O, Cl shares a corner with 1 Cu. That count leaves out C.", "The strongest bonds, judged by their lengths, form separate Cu₂C₂₄O₂N₁₀H₂₀, ClO₄ and H₂O groups, and the shortest contact between those is O–H at 1.70 Å. Between atoms other than H it is Cu–O at 2.67 Å.", "The band gap is direct, at a point near k = (0.17, 0.21, −0.37). The conduction bands are as low at the zone-boundary point k = (0, 0.5, −0.5), to within 0.01 eV. Here k is in the reciprocal axes of the conventional cell."]}, "run_times": {"relaxation_and_ground_state": ["The learned potential PET-MAD, first guess at the structure, which DFT may not use (74 atoms): 41 s on 4 vCPUs (AMD EPYC).", "r²SCAN+rVV10 single point, 24 runs: from 9 s (74 atoms, 12 k-points, light settings) to 38 s (148 atoms, 6 k-points, spin-polarised, light settings) on 16 vCPUs, summing to 9.0 min.", "r²SCAN+rVV10 relaxation, 8 runs (74 atoms): from 18 s (18 k-points, spin-polarised, 2 steps) to 2.8 min (18 k-points, spin-polarised, 13 steps) on 16 vCPUs, summing to 11 min.", "r²SCAN+rVV10 single point with band energies, 2 runs (74 atoms, 4×4×4 k-mesh, spin-polarised): 2.7 min (bands at 45 k-points) and 3.7 min (bands at 77 k-points) on 16 vCPUs (Intel Xeon).", "Together these used 7.2 vCPU-hours."]}}